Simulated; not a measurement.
{"formula": "La3As5O12", "space_group": "I-43m", "property": "electric field gradients and quadrupole couplings", "method": {"name": "r²SCAN", "program": "dft", "known_error": "In our tests on 74 crystals, 83 quadrupole couplings of various elements lay typically 10% from the measured ones, and within 25% four times in five, though small ones can be far off."}, "notes": ["The gradients are for atoms at rest. Vzz is the tensor's principal value of largest size. A coupling is the size of eQVzz/h, for the isotope's tabulated quadrupole moment Q (Stone, IAEA, INDC(NDS)-0833, 2021). A site's number counts its element's sites in the structure's order.", "The remaining notes are on the crystal's structure and ground state.", "The gap in r²SCAN is typically 20 to 30% too narrow, by our tests."], "caution": "Some of these results are doubtful; see the notes after them.", "values": {"sites": {"La": {"Vzz_1e21_V_per_m2": -22.6, "asymmetry": 0.0, "isotope": "139La", "quadrupole_coupling_size_MHz": 112, "highest_NQR_line_MHz": 24.1}, "As1": {"Vzz_1e21_V_per_m2": -23.0, "asymmetry": 0.0, "Vzz_axis": "along ⟨111⟩", "isotope": "75As", "quadrupole_coupling_size_MHz": 173, "highest_NQR_line_MHz": 86.6}, "As2": {"Vzz_1e21_V_per_m2": -30.4, "asymmetry": 0.86, "Vzz_axis": "along ⟨100⟩", "isotope": "75As", "quadrupole_coupling_size_MHz": 228, "highest_NQR_line_MHz": 128}, "O1": {"Vzz_1e21_V_per_m2": 9.74, "asymmetry": 0.02, "isotope": "17O", "quadrupole_coupling_size_MHz": 6.03, "highest_NQR_line_MHz": 1.81}, "O2": {"Vzz_1e21_V_per_m2": 9.31, "asymmetry": 0.44, "isotope": "17O", "quadrupole_coupling_size_MHz": 5.77, "highest_NQR_line_MHz": 1.67}}}, "structure": {"cell": {"a": 10.937}, "sites": [["La", "12d", 0.25, 0.5, 0], ["As", "8c", 0.2556, 0.2556, 0.2556], ["As", "12e", 0.2852, 0, 0], ["O", "24g", 0.0883, 0.0883, 0.3854], ["O", "24g", 0.1421, 0.1421, 0.6745]], "relaxed_in": "r²SCAN", "starting_structure": "a guess, made by putting other elements into a known structure and scaling its cell"}, "ground_state": {"method": "r²SCAN", "program": "dft", "energy_above_hull_meV_per_atom": 88, "magnetic_order": "none"}, "notes_on_the_results": {"notes": ["By Löwdin's projections, As1's p orbital along the axis of Vzz holds 0.98 electrons, and the two across it 0.59 each on average; As2's p orbital along the axis of Vzz holds 0.96 electrons, and the two across it 0.58 each on average. These counts move charge from anions to cations, so they compare only between sites with like neighbours, and to about 0.03 electron. In our tests such counts followed large changes of a gradient, but not always those of about 10%.", "Where the asymmetry is near 1, Vzz's sign and axis say little.", "The remaining notes are on the crystal's structure and ground state.", "Another structure of this formula, one built by analogy with a form of Gd₃As₅O₁₂, in space group R3m, lies 14 meV per atom below the crystal."]}, "run_times": {"this_property": ["r²SCAN single point with electric field gradients (40 atoms, 4×4×4 k-mesh): 79 s on 4 vCPUs (Intel Xeon).", "r²SCAN single point (40 atoms, 4×4×4 k-mesh): 98 s on 4 vCPUs (Intel Xeon).", "Together these used 12 vCPU-minutes."]}}